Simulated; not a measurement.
{"reaction": "SnF4(C2H4) → SnF4 + C2H4", "what": "Loss of C2H4 from (ethylene)tetrafluorotin as a neutral molecule, in the gas", "ligands": {"C2H4": "ethylene"}, "about": "Each species is calculated as one uncharged molecule in vacuum, in its lowest form found, whatever its form in a real solid, liquid or vapour. Molecules are chosen to fill series, and some have never been made.", "series": ["Loss of C2H4 from MF4(C2H4) as a neutral molecule, in the gas", "Loss of L from SnF4L as a neutral molecule, in the gas"], "method": {"program": "The DFT code, in Gaussian basis sets, with all electrons and scalar relativity (X2C).", "structures": "Shapes, conformers and spins were searched with the learned potential OrbMol-v2. The lowest few of each spin were then relaxed in PBE0-D3(BJ), which also gave the harmonic vibrations. That used x2c-TZVPPall on C and H, and the energies' basis on other atoms.", "energies": "Single points on those structures, each with a search for lower electronic states, in x2c-TZVPPall (quadruple zeta from K on) with added diffuse functions, and with no counterpoise correction. Open shells are unrestricted, and so is a singlet where that lowers it. Each species has the spin that is lowest in ωB97M-V, which is the main method. ωB97M(2) is a double hybrid.", "CCSD(T)": "On restricted Hartree–Fock orbitals, in x2c-TZVPPall, plus MP2's change on going to x2c-QZVPPall with added diffuse functions. Hf to Hg instead have cc-pwCVTZ-PP and cc-pwCVQZ-PP, with core potentials. The valence is correlated, with any shells just under it, and the rest is frozen. It isn't extrapolated to a complete basis.", "thermal_terms": "An ideal gas at 1 bar, of rigid rotors with PBE0-D3(BJ)'s unscaled harmonic vibrations. The entropy of modes under about 100 cm⁻¹ is damped by Grimme's formula. Only one conformer counts, so entropies and free energies of floppy molecules are rough. All the methods share these terms, and the spin–orbit shift.", "charges_and_bond_orders": "Intrinsic charges and spin populations come from the DFT code's own form of intrinsic atomic orbitals, and bond orders are Wiberg–Mayer indices in similar orbitals.", "spin_orbit_coupling": "Its shift is that of self-consistent two-component PBE0, in a triple-zeta basis with spin–orbit core potentials on heavy atoms. A light degenerate radical has its first-order lowering instead, and a free F, Cl or Br atom has its hydride's shift plus that lowering (an atom's from the DFT code's built-in PBE atom)."}, "check_against_measurements": "This reaction counts as unchecked, as the check had too few cases like it. On 25 measured binding enthalpies of neutral ligands (mostly CO on transition metals, and amines and ethers on group 13), ωB97M-V is off by a mean of 13 kJ/mol (12%), and misses the marks that were set beforehand.", "check_of_the_search": "Of 139 random reactions that were searched again, with 2.5 times the effort and other random starts, 0 of 263 species and 2 of 32 saddles came out over 4 kJ/mol lower. The largest fall in a barrier was 41 kJ/mol (13%). The reaction enthalpies moved by a mean of 0.1 kJ/mol (0.04%). That leaves out 1 whose repeat hadn't ended.", "products_less_reactants": {"enthalpy_at_298_K_kJ_per_mol": {"ωB97M-V": 34.0, "PBE0-D3(BJ)": 33.7, "r²SCAN-D4": 39.2, "ωB97M(2)": 31.2, "CCSD(T)": 28.5}, "agreement": "The 5 values agree on its sign. They span 11 kJ/mol, or 31% of ωB97M-V's.", "its_parts_kJ_per_mol": {"ωB97M-V electronic energy": 40.3, "spin–orbit shift": 0.0, "PBE0-D3(BJ) zero-point energy": -6.1, "heating to 298 K": -0.2}, "PBE0-D3(BJ)_entropy_at_298_K_J_per_mol_K": 121, "ωB97M-V_Gibbs_energy_at_1_bar_kJ_per_mol": {"298 K": -2, "500 K": -28, "700 K": -54}, "D3(BJ)_dispersion's_part_of_PBE0's_value_kJ_per_mol": 10.1}, "the_broken_bond_in_PBE0-D3(BJ)": {"ligand": "C2H4", "binds": "not bonded to the centre", "distances_Å": {"Sn–C": [2.848, 2.852]}, "sum_of_those_bonds'_orders": 0.23, "ligand's_intrinsic_charge_e": 0.15, "ligand's_Bader_charge_e": 0.14, "electronic_energy_to_part_the_unrelaxed_fragments_kJ_per_mol": 64, "their_relaxation_afterwards_kJ_per_mol": {"the rest": -23, "the ligand": -1}}, "ceilings_on_the_rate": {"method": "A rough ceiling, as no path was searched: the equilibrium constant, times the rate at which the two products would rejoin if every collision of hard spheres 5 Å across did so, and at most kT/h. A barrier to rejoining, a change of spin or the need to line up makes the real rate lower, perhaps by powers of ten. It's the forward rate alone, in the high-pressure limit, so a small molecule at a reactor's pressure can be far slower, and a surface far faster. The rates aren't checked against measurements, and an error of 10 kJ/mol changes one 8-fold at 300 °C. The methods share their entropies, whose error can be tenfold too, and isn't in the spread.", "200 °C": {"log10_of_the_rate_per_s": {"ωB97M-V": 12.6, "PBE0-D3(BJ)": 12.7, "r²SCAN-D4": 12.1, "ωB97M(2)": 12.9, "CCSD(T)": 13.0}, "spread_across_methods_in_powers_of_ten": 0.9, "at the cap that kT/h sets": ["CCSD(T)"], "in_ωB97M-V": {"set_by": "the products' parting", "ΔH_kJ_per_mol": 31, "log10_of_the_prefactor_of_exp(−ΔH/RT)_per_s": 16.1}}, "300 °C": {"log10_of_the_rate_per_s": {"ωB97M-V": 13.1, "PBE0-D3(BJ)": 13.1, "r²SCAN-D4": 12.8, "ωB97M(2)": 13.1, "CCSD(T)": 13.1}, "spread_across_methods_in_powers_of_ten": 0.3, "at the cap that kT/h sets": ["ωB97M-V", "PBE0-D3(BJ)", "ωB97M(2)", "CCSD(T)"]}, "400 °C": "In every method it's at the cap that kT/h sets, 10^13.1 per s, so the energies don't limit it."}, "species": [{"species": "SnF4(C2H4)", "name": "(ethylene)tetrafluorotin", "formula": "C2H4F4Sn", "spin": "singlet", "starts_relaxed": {"by the learned potential": 48, "by DFT, until clearly higher": 3}, "in_PBE0-D3(BJ)": {"bonds_to_the_centre": [{"ligand": "F", "count": 4, "distances_Å": {"Sn–F": 1.896}, "bond_order": 0.62, "relaxed_force_constant_N_per_m": 390, "ligand's_intrinsic_charge_e": -0.58}, {"ligand": "C2H4", "count": 1, "binds": "not bonded to the centre", "distances_Å": {"Sn–C": [2.848, 2.852]}, "sum_of_those_bonds'_orders": 0.23, "ligand's_intrinsic_charge_e": 0.15}], "angles_degrees": {"F–Sn–F": [100, 101, 115, 118]}, "centre's_charge_e": {"intrinsic": 2.17, "Bader": 2.68}, "dipole_moment_D": 4.24, "highest_filled_level_eV": -9.58, "orbital_gap_eV": 6.75, "zero_point_energy_kJ_per_mol": 161.4, "entropy_at_298_K_J_per_mol_K": 422, "strongest_harmonic_infrared_bands_[cm⁻¹,km/mol]": [[134, 45], [187, 25], [228, 56], [660, 278], [1048, 124]], "atoms_Å": "Sn 0.000 0.000 0.000; F 1.098 -1.268 -0.885; F -0.215 1.697 -0.814; F -1.700 -0.758 -0.325; F 0.020 0.010 1.894; C 2.517 1.319 -0.181; C 2.619 0.613 0.949; H 2.726 0.868 -1.145; H 2.254 2.369 -0.174; H 2.440 1.062 1.918; H 2.913 -0.431 0.935"}}, {"species": "SnF4", "name": "tin tetrafluoride", "formula": "F4Sn", "spin": "singlet", "starts_relaxed": {"by the learned potential": 16, "by DFT, until clearly higher": 3}, "in_PBE0-D3(BJ)": {"bonds_to_the_centre": [{"ligand": "F", "count": 4, "distances_Å": {"Sn–F": 1.878}, "bond_order": 0.66, "relaxed_force_constant_N_per_m": 445, "ligand's_intrinsic_charge_e": -0.56}], "angles_degrees": {"F–Sn–F": [109, 110]}, "centre's_charge_e": {"intrinsic": 2.25, "Bader": 2.73}, "dipole_moment_D": 0.01, "highest_filled_level_eV": -12.44, "orbital_gap_eV": 8.8, "zero_point_energy_kJ_per_mol": 21.2, "entropy_at_298_K_J_per_mol_K": 325, "strongest_harmonic_infrared_bands_[cm⁻¹,km/mol]": [[183, 129], [686, 277]], "atoms_Å": "Sn 0.000 0.000 0.000; F -1.340 -0.125 -1.311; F -0.674 0.909 1.499; F 1.472 0.939 -0.695; F 0.541 -1.726 0.506"}}, {"species": "C2H4", "name": "ethylene", "formula": "C2H4", "smiles": "C=C", "spin": "singlet"}], "notes_on_the_results": {"remarks": ["In the lowest form found, C2H4 is only loosely held, over 1.3 times the sum of the covalent radii from the centre."]}, "run_times": ["search over shapes, conformers and spins, with the learned potential OrbMol-v2, 3 runs (5 to 11 atoms): 14 to 99 s each on 4 vCPUs (AMD EPYC).", "PBE0-D3(BJ) relaxations and vibrations, in the DFT code, 3 runs (5 to 11 atoms): 10 to 273 s each on 4 vCPUs (AMD EPYC).", "single points in four functionals, with PBE0's charges and bond orders, in the DFT code, 3 runs (5 to 11 atoms): 17 to 89 s each on 4 vCPUs (AMD EPYC).", "PBE0 single points without and with spin–orbit coupling, in the DFT code, 3 runs (5 to 11 atoms): 3 to 9 s each on 4 vCPUs (AMD EPYC).", "CCSD(T) in a triple-zeta basis, and MP2 in a quadruple-zeta one, in the DFT code (11 atoms): 103 s on 16 vCPUs (AMD EPYC).", "CCSD(T) in a triple-zeta basis, and MP2 in a quadruple-zeta one, in the DFT code (5 atoms): 23 s on 8 vCPUs (AMD EPYC).", "CCSD(T) in a triple-zeta basis, and MP2 in a quadruple-zeta one, in the DFT code (6 atoms): 5 s on 4 vCPUs (AMD EPYC).", "PBE0-D3(BJ) single points of the two unrelaxed fragments, in the DFT code (5 atoms): 11 s on 4 vCPUs (AMD EPYC)."]}